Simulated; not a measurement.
{"formula": "MgGeF4", "space_group": "C2", "property": "infrared spectrum", "method": {"name": "r²SCAN+rVV10, from the harmonic vibrations at Γ and the Born charges, with the response to a field in r²SCAN", "program": "dft", "known_error": "In our tests of r²SCAN on 200 measured infrared and Raman lines of 41 crystals, half of the frequencies were within 1.6% and nine in ten within 7%, soft ones worst, but no intensity was compared with a measurement."}, "notes": ["By symmetry, the optical modes are 16A + 17B, seen in both Raman and infrared spectra.", "Only a few kinds of bond are examined in naming a mode's motion, so it may also stretch others.", "The lines are at their harmonic, transverse frequencies. Stability away from Γ wasn't calculated. Intensities are areas, averaged over directions and for a mole of the formula as it's written. A relative one has the largest as 100. Brackets give the direction of the field that is absorbed. Only the main shares of the kinetic energy are given.", "The remaining notes are on the crystal's structure and ground state.", "The gap of a halide in r²SCAN+rVV10 is typically 25 to 35% too narrow, by our tests."], "caution": "Some of these results are doubtful; see the notes after them.", "structure": {"cell": {"a": 13.432, "b": 5.554, "c": 4.689, "beta": 110.22}, "sites": [["Mg", "2a", 0, 0, 0], ["Mg", "2b", 0, 0.4521, 0.5], ["Ge", "4c", 0.1938, 0.8059, 0.6624], ["F", "4c", 0.0592, 0.7438, 0.3224], ["F", "4c", 0.063, 0.2302, 0.3086], ["F", "4c", 0.1321, 0.9841, 0.8923], ["F", "4c", 0.1454, 0.5323, 0.8095]], "relaxed_in": "r²SCAN+rVV10", "starting_structure": "a calculated one from the Alexandria database"}, "values": {"infrared_active_lines": 33, "strongest_line_cm-1": 435, "its_intensity_km_per_mol": 323, "total_intensity_km_per_mol": 1708, "highest_polar_longitudinal_frequency_cm-1": 634, "lines": [{"frequency_cm-1": 61, "symmetry": "B (⊥ b)", "relative_intensity": 2, "raman_active": true, "kinetic_energy": "F 50%, Ge 47%"}, {"frequency_cm-1": 91, "symmetry": "B (⊥ b)", "relative_intensity": 3, "raman_active": true, "kinetic_energy": "F 67%, Ge 31%"}, {"frequency_cm-1": 93, "symmetry": "A (∥ b)", "relative_intensity": 0, "raman_active": true, "kinetic_energy": "Ge 65%, F 31%"}, {"frequency_cm-1": 115, "symmetry": "B (⊥ b)", "relative_intensity": 2, "raman_active": true, "kinetic_energy": "F 90%"}, {"frequency_cm-1": 119, "symmetry": "A (∥ b)", "relative_intensity": 0, "raman_active": true, "kinetic_energy": "F 51%, Ge 45%"}, {"frequency_cm-1": 127, "symmetry": "A (∥ b)", "relative_intensity": 5, "raman_active": true, "kinetic_energy": "F 68%, Ge 29%"}, {"frequency_cm-1": 152, "symmetry": "A (∥ b)", "relative_intensity": 0, "raman_active": true, "kinetic_energy": "F 62%, Ge 30%"}, {"frequency_cm-1": 155, "symmetry": "B (⊥ b)", "relative_intensity": 2, "raman_active": true, "kinetic_energy": "F 36%, Mg 33%, Ge 31%"}, {"frequency_cm-1": 172, "symmetry": "B (⊥ b)", "relative_intensity": 7, "raman_active": true, "kinetic_energy": "F 79%"}, {"frequency_cm-1": 191, "symmetry": "A (∥ b)", "relative_intensity": 0, "raman_active": true, "kinetic_energy": "F 76%, Ge 23%"}, {"frequency_cm-1": 202, "symmetry": "B (⊥ b)", "relative_intensity": 3, "raman_active": true, "kinetic_energy": "F 84%, Mg 15%"}, {"frequency_cm-1": 226, "symmetry": "B (⊥ b)", "relative_intensity": 14, "raman_active": true, "kinetic_energy": "F 72%, Mg 16%"}, {"frequency_cm-1": 227, "symmetry": "A (∥ b)", "relative_intensity": 20, "raman_active": true, "kinetic_energy": "F 69%, Mg 31%"}, {"frequency_cm-1": 246, "symmetry": "A (∥ b)", "relative_intensity": 0, "raman_active": true, "kinetic_energy": "F 84%"}, {"frequency_cm-1": 247, "symmetry": "B (⊥ b)", "relative_intensity": 22, "raman_active": true, "kinetic_energy": "F 60%, Mg 36%"}, {"frequency_cm-1": 255, "symmetry": "A (∥ b)", "relative_intensity": 1, "raman_active": true, "kinetic_energy": "F 94%"}, {"frequency_cm-1": 272, "symmetry": "A (∥ b)", "relative_intensity": 0, "raman_active": true, "kinetic_energy": "F 88%"}, {"frequency_cm-1": 276, "symmetry": "B (⊥ b)", "relative_intensity": 26, "raman_active": true, "kinetic_energy": "F 78%, Ge 19%"}, {"frequency_cm-1": 288, "symmetry": "A (∥ b)", "relative_intensity": 0, "raman_active": true, "kinetic_energy": "F 97%"}, {"frequency_cm-1": 308, "symmetry": "B (⊥ b)", "relative_intensity": 20, "raman_active": true, "kinetic_energy": "F 86%"}, {"frequency_cm-1": 354, "symmetry": "B (⊥ b)", "relative_intensity": 36, "raman_active": true, "kinetic_energy": "F 53%, Mg 46%", "motion": "stretches Mg–F"}, {"frequency_cm-1": 368, "symmetry": "B (⊥ b)", "relative_intensity": 44, "raman_active": true, "kinetic_energy": "Mg 76%, F 16%", "motion": "stretches Mg–F"}, {"frequency_cm-1": 378, "symmetry": "A (∥ b)", "relative_intensity": 5, "raman_active": true, "kinetic_energy": "F 76%", "motion": "stretches Ge–F and Mg–F"}, {"frequency_cm-1": 390, "symmetry": "B (⊥ b)", "relative_intensity": 6, "raman_active": true, "kinetic_energy": "F 93%", "motion": "stretches Mg–F"}, {"frequency_cm-1": 431, "symmetry": "A (∥ b)", "relative_intensity": 0, "raman_active": true, "kinetic_energy": "F 92%", "motion": "stretches Mg–F"}, {"frequency_cm-1": 435, "symmetry": "A (∥ b)", "relative_intensity": 100, "raman_active": true, "kinetic_energy": "F 79%", "motion": "stretches Ge–F"}, {"frequency_cm-1": 458, "symmetry": "A (∥ b)", "relative_intensity": 10, "raman_active": true, "kinetic_energy": "Mg 66%, F 27%", "motion": "stretches Mg–F"}, {"frequency_cm-1": 463, "symmetry": "B (⊥ b)", "relative_intensity": 12, "raman_active": true, "kinetic_energy": "F 77%", "motion": "stretches Ge–F"}, {"frequency_cm-1": 471, "symmetry": "B (⊥ b)", "relative_intensity": 55, "raman_active": true, "kinetic_energy": "Mg 75%, F 23%", "motion": "stretches Mg–F"}, {"frequency_cm-1": 525, "symmetry": "B (⊥ b)", "relative_intensity": 84, "raman_active": true, "kinetic_energy": "F 81%, Ge 16%", "motion": "stretches Ge–F"}, {"frequency_cm-1": 536, "symmetry": "A (∥ b)", "relative_intensity": 6, "raman_active": true, "kinetic_energy": "F 82%", "motion": "stretches Ge–F"}, {"frequency_cm-1": 563, "symmetry": "B (⊥ b)", "relative_intensity": 24, "raman_active": true, "kinetic_energy": "F 67%, Mg 33%", "motion": "stretches Mg–F"}, {"frequency_cm-1": 566, "symmetry": "A (∥ b)", "relative_intensity": 19, "raman_active": true, "kinetic_energy": "F 79%, Mg 20%", "motion": "stretches Mg–F"}]}, "ground_state": {"method": "r²SCAN+rVV10", "program": "dft", "energy_above_hull_meV_per_atom": 92, "magnetic_order": "none"}, "notes_on_the_results": {"notes": ["The second strongest line, at 525 cm⁻¹, is 84% as strong as the strongest, so a small error could make them change places.", "The Born charges, as means over directions and each element's atoms, are 2.10 for Mg, 2.34 for Ge and −1.11 for F. A line's dipole needn't follow from the mean Born charges, since their principal values run from 1.63 to 2.33 for Mg and from −2.13 to −0.53 for F.", "The remaining notes are on the crystal's structure and ground state.", "The crystal's relaxation began in space group P1 with 12 atoms in the primitive cell, and ended within 0.03 Å of the higher symmetry of space group C2."]}, "run_times": {"this_property": ["r²SCAN+rVV10 finite-difference Γ-point phonons with their ground state (12 atoms, 72 k-points): 3.5 min on 16 vCPUs (Intel Xeon).", "r²SCAN DFPT permittivity and Born charges with their ground state (12 atoms, 72 k-points, further k-points of its own for the field's response): 13 s on 16 vCPUs (AMD EPYC).", "Together these used 59 vCPU-minutes."]}}